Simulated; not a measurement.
{"material": "amorphous In₀.₆Ti₀.₄O₁.₇ on GaN", "family": "amorphous insulators on GaN and silicon carbide", "design": {"channel": "GaN", "host": "In", "guest": "Ti", "share": 0.4, "nitrogen": 0}, "what": "one periodic stack of amorphous In₀.₆Ti₀.₄O₁.₇ and GaN(0001), with two interfaces", "formula": "Ga120In26Ti17H18N120O82", "method": "Quenched from the melt with the learned potential PET-MAD, and partly relaxed in r²SCAN with the channel's inner planes held. The barriers use this stack's line-up, HSE06 edges for the channel, and dielectric-dependent PBE0 edges for the vibrating glass. The channel is two mirrored halves, whose backs are capped with hydrogen and face each other across a gap.", "check_against_measurements": {"summary": "Barriers for holes were compared with 18 photoemission values from three groups, mostly of simple oxides on GaN. A change of insulator within one group's values was 0.63 eV off, against 1.03 eV for predicting no change, but among the metal oxides alone it was hardly better than predicting no change. Barriers for electrons failed the same check (1.6 eV off, no better than no change), and oxynitrides, the interface's own dipole and the other properties are unchecked.", "properties": {"barrier for holes": {"bar": "missed, with an error in a change of 0.63 eV, where 0.5 was allowed and predicting no change gives 1.03", "least_change_taken_as_resolved": "0.65 eV"}}, "failed": {"barrier for electrons": "an error in a change of 1.63 eV, against a bar of 0.50 and 1.60 for predicting no change"}}, "known_limit": "Against 12 measured cases on GaN and SiC, ten of this method's conduction edges were within about 0.8 eV, as often high as low. MgO's was about 3 eV too low, and that of an oxide of Al and Ti 1.5 eV too high. So a change in the barrier for electrons between insulators was no better than predicting none.", "caveats": ["By our own rule, a cell is partly crystallised if its cations' strongest Bragg peak is over half a perfect crystal's. Glassy ones have 0.15 to 0.4 of it, and some lie between.", "The hybrid's gaps of these glasses can miss those of real films by about 2 eV either way. Silica's is 9.9 eV against a measured 8.9 (Afanas'ev and Stesmans, 2000), and MgO's barriers on GaN are 2.3 eV for holes and 0.1 for electrons, against a measured 1.2 and 2.8 (Supardan and colleagues, 2019)."], "quench_ps": 13.8, "partly_crystallised": false, "strongest_bragg_peak_of_the_cations": 0.233, "barriers_ev": {"electrons": 0.263, "holes": 0.669}, "r2scan_gap_at_one_k_point_ev": 2.245, "largest_force_left_ev_angstrom": 0.058, "structure_from_learned_potential": {"lattice_angstrom": [[9.567, 5.524, 0.0], [-9.567, 5.524, 0.0], [0.0, 0.0, 46.773]], "sites_fractional": [["Ga", 0.999, 0.5014, 0.5994], ["Ga", 0.1629, 0.835, 0.6001], ["Ga", 0.9999, 0.0043, 0.6009], ["Ga", 0.1632, 0.3336, 0.6005], ["Ga", 0.3299, 0.6661, 0.6012], ["Ga", 0.3258, 0.1696, 0.598], ["Ga", 0.498, 0.5018, 0.602], ["Ga", 0.6642, 0.8305, 0.599], ["Ga", 0.497, 0.0014, 0.5979], ["Ga", 0.6689, 0.3389, 0.5986], ["Ga", 0.8323, 0.6694, 0.6014], ["Ga", 0.8329, 0.1683, 0.5983], ["N", 0.1654, 0.6686, 0.5865], ["N", 0.3298, 0.0021, 0.586], ["N", 0.1613, 0.1692, 0.5851], ["N", 0.3304, 0.5001, 0.5869], ["N", 0.4963, 0.8326, 0.5864], ["N", 0.4984, 0.3357, 0.5863], ["N", 0.6656, 0.6651, 0.5864], ["N", 0.8317, 0.9999, 0.5862], ["N", 0.6658, 0.1689, 0.5854], ["N", 0.835, 0.5056, 0.5861], ["N", 0.9966, 0.8358, 0.5867], ["N", 0.9989, 0.3353, 0.5857], ["Ga", 0.1669, 0.667, 0.5447], ["Ga", 0.3324, 1.0, 0.5443], ["Ga", 0.1654, 0.167, 0.544], ["Ga", 0.3332, 0.4999, 0.5451], ["Ga", 0.4992, 0.8325, 0.5445], ["Ga", 0.4999, 0.3344, 0.5446], ["Ga", 0.6666, 0.6658, 0.5448], ["Ga", 0.8337, 0.9998, 0.5445], ["Ga", 0.6669, 0.1672, 0.544], ["Ga", 0.834, 0.5014, 0.5444], ["Ga", 0.9992, 0.8335, 0.545], ["Ga", 0.0005, 0.3338, 0.5442], ["N", 0.0, 0.5, 0.5307], ["N", 0.1667, 0.8333, 0.5307], ["N", 0.0, 0.0, 0.5307], ["N", 0.1667, 0.3333, 0.5307], ["N", 0.3333, 0.6667, 0.5307], ["N", 0.3333, 0.1667, 0.5307], ["N", 0.5, 0.5, 0.5307], ["N", 0.6667, 0.8333, 0.5307], ["N", 0.5, 0.0, 0.5307], ["N", 0.6667, 0.3333, 0.5307], ["N", 0.8333, 0.6667, 0.5307], ["N", 0.8333, 0.1667, 0.5307], ["Ga", 0.0, 0.5, 0.4888], ["Ga", 0.1667, 0.8333, 0.4888], ["Ga", 0.0, 0.0, 0.4888], ["Ga", 0.1667, 0.3333, 0.4888], ["Ga", 0.3333, 0.6667, 0.4888], ["Ga", 0.3333, 0.1667, 0.4888], ["Ga", 0.5, 0.5, 0.4888], ["Ga", 0.6667, 0.8333, 0.4888], ["Ga", 0.5, 0.0, 0.4888], ["Ga", 0.6667, 0.3333, 0.4888], ["Ga", 0.8333, 0.6667, 0.4888], ["Ga", 0.8333, 0.1667, 0.4888], ["N", 0.1667, 0.6667, 0.4751], ["N", 0.3333, 1.0, 0.4751], ["N", 0.1667, 0.1667, 0.4751], ["N", 0.3333, 0.5, 0.4751], ["N", 0.5, 0.8333, 0.4751], ["N", 0.5, 0.3333, 0.4751], ["N", 0.6667, 0.6667, 0.4751], ["N", 0.8333, 1.0, 0.4751], ["N", 0.6667, 0.1667, 0.4751], ["N", 0.8333, 0.5, 0.4751], ["N", 0.0, 0.8333, 0.4751], ["N", 1.0, 0.3333, 0.4751], ["Ga", 0.1667, 0.6667, 0.4333], ["Ga", 0.3333, 1.0, 0.4333], ["Ga", 0.1667, 0.1667, 0.4333], ["Ga", 0.3333, 0.5, 0.4333], ["Ga", 0.5, 0.8333, 0.4333], ["Ga", 0.5, 0.3333, 0.4333], ["Ga", 0.6667, 0.6667, 0.4333], ["Ga", 0.8333, 1.0, 0.4333], ["Ga", 0.6667, 0.1667, 0.4333], ["Ga", 0.8333, 0.5, 0.4333], ["Ga", 0.0, 0.8333, 0.4333], ["Ga", 1.0, 0.3333, 0.4333], ["N", 0.0, 0.5, 0.4196], ["N", 0.1667, 0.8333, 0.4196], ["N", 0.0, 0.0, 0.4196], ["N", 0.1667, 0.3333, 0.4196], ["N", 0.3333, 0.6667, 0.4196], ["N", 0.3333, 0.1667, 0.4196], ["N", 0.5, 0.5, 0.4196], ["N", 0.6667, 0.8333, 0.4196], ["N", 0.5, 0.0, 0.4196], ["N", 0.6667, 0.3333, 0.4196], ["N", 0.8333, 0.6667, 0.4196], ["N", 0.8333, 0.1667, 0.4196], ["Ga", 0.0, 0.5, 0.3778], ["Ga", 0.1667, 0.8333, 0.3778], ["Ga", 0.0, 0.0, 0.3778], ["Ga", 0.1667, 0.3333, 0.3778], ["Ga", 0.3333, 0.6667, 0.3778], ["Ga", 0.3333, 0.1667, 0.3778], ["Ga", 0.5, 0.5, 0.3778], ["Ga", 0.6667, 0.8333, 0.3778], ["Ga", 0.5, 0.0, 0.3778], ["Ga", 0.6667, 0.3333, 0.3778], ["Ga", 0.8333, 0.6667, 0.3778], ["Ga", 0.8333, 0.1667, 0.3778], ["N", 0.1667, 0.6667, 0.3641], ["N", 0.3333, 1.0, 0.3641], ["N", 0.1667, 0.1667, 0.3641], ["N", 0.3333, 0.5, 0.3641], ["N", 0.5, 0.8333, 0.3641], ["N", 0.5, 0.3333, 0.3641], ["N", 0.6667, 0.6667, 0.3641], ["N", 0.8333, 1.0, 0.3641], ["N", 0.6667, 0.1667, 0.3641], ["N", 0.8333, 0.5, 0.3641], ["N", 0.0, 0.8333, 0.3641], ["N", 1.0, 0.3333, 0.3641], ["H", 0.3333, 1.0, 0.3423], ["H", 0.1667, 0.1667, 0.3423], ["H", 0.3333, 0.5, 0.3423], ["H", 0.5, 0.8333, 0.3423], ["H", 0.6667, 0.6667, 0.3423], ["H", 0.6667, 0.1667, 0.3423], ["H", 0.8333, 0.5, 0.3423], ["H", 0.0, 0.8333, 0.3423], ["H", 1.0, 0.3333, 0.3423], ["Ga", 0.0017, 0.4938, 0.0023], ["Ga", 0.1667, 0.8226, 0.9977], ["Ga", 0.0014, 0.9962, 0.0002], ["Ga", 0.1703, 0.3258, 0.002], ["Ga", 0.3345, 0.6635, 0.0007], ["Ga", 0.3332, 0.1608, 0.9987], ["Ga", 0.5036, 0.499, 0.9997], ["Ga", 0.6681, 0.8282, 0.0006], ["Ga", 0.5041, 0.9962, 0.9985], ["Ga", 0.6648, 0.3259, 0.0024], ["Ga", 0.8362, 0.6622, 0.9986], ["Ga", 0.8356, 0.1602, 0.0011], ["N", 0.1669, 0.6609, 0.0145], ["N", 0.3332, 0.9926, 0.0117], ["N", 0.1694, 0.1584, 0.0149], ["N", 0.3362, 0.4979, 0.0141], ["N", 0.5015, 0.8305, 0.0136], ["N", 0.498, 0.3281, 0.0132], ["N", 0.6721, 0.6632, 0.0137], ["N", 0.8353, 0.9951, 0.0142], ["N", 0.6676, 0.1601, 0.0147], ["N", 0.8326, 0.4955, 0.0139], ["N", 0.0028, 0.8281, 0.0123], ["N", 0.0026, 0.3275, 0.0143], ["Ga", 0.1672, 0.6668, 0.0558], ["Ga", 0.3332, 0.9988, 0.0543], ["Ga", 0.1673, 0.1652, 0.0559], ["Ga", 0.3341, 0.5002, 0.0555], ["Ga", 0.5004, 0.8335, 0.0553], ["Ga", 0.4988, 0.3325, 0.0553], ["Ga", 0.6677, 0.6662, 0.0553], ["Ga", 0.8338, 0.9994, 0.0556], ["Ga", 0.6664, 0.165, 0.0559], ["Ga", 0.8331, 0.5002, 0.0557], ["Ga", 0.0006, 0.8325, 0.0547], ["Ga", 0.0003, 0.3324, 0.0559], ["N", 0.0, 0.5, 0.0692], ["N", 0.1667, 0.8333, 0.0692], ["N", 0.0, 0.0, 0.0692], ["N", 0.1667, 0.3333, 0.0692], ["N", 0.3333, 0.6667, 0.0692], ["N", 0.3333, 0.1667, 0.0692], ["N", 0.5, 0.5, 0.0692], ["N", 0.6667, 0.8333, 0.0692], ["N", 0.5, 0.0, 0.0692], ["N", 0.6667, 0.3333, 0.0692], ["N", 0.8333, 0.6667, 0.0692], ["N", 0.8333, 0.1667, 0.0692], ["Ga", 0.0, 0.5, 0.1111], ["Ga", 0.1667, 0.8333, 0.1111], ["Ga", 0.0, 0.0, 0.1111], ["Ga", 0.1667, 0.3333, 0.1111], ["Ga", 0.3333, 0.6667, 0.1111], ["Ga", 0.3333, 0.1667, 0.1111], ["Ga", 0.5, 0.5, 0.1111], ["Ga", 0.6667, 0.8333, 0.1111], ["Ga", 0.5, 0.0, 0.1111], ["Ga", 0.6667, 0.3333, 0.1111], ["Ga", 0.8333, 0.6667, 0.1111], ["Ga", 0.8333, 0.1667, 0.1111], ["N", 0.1667, 0.6667, 0.1247], ["N", 0.3333, 1.0, 0.1247], ["N", 0.1667, 0.1667, 0.1247], ["N", 0.3333, 0.5, 0.1247], ["N", 0.5, 0.8333, 0.1247], ["N", 0.5, 0.3333, 0.1247], ["N", 0.6667, 0.6667, 0.1247], ["N", 0.8333, 1.0, 0.1247], ["N", 0.6667, 0.1667, 0.1247], ["N", 0.8333, 0.5, 0.1247], ["N", 0.0, 0.8333, 0.1247], ["N", 1.0, 0.3333, 0.1247], ["Ga", 0.1667, 0.6667, 0.1666], ["Ga", 0.3333, 1.0, 0.1666], ["Ga", 0.1667, 0.1667, 0.1666], ["Ga", 0.3333, 0.5, 0.1666], ["Ga", 0.5, 0.8333, 0.1666], ["Ga", 0.5, 0.3333, 0.1666], ["Ga", 0.6667, 0.6667, 0.1666], ["Ga", 0.8333, 1.0, 0.1666], ["Ga", 0.6667, 0.1667, 0.1666], ["Ga", 0.8333, 0.5, 0.1666], ["Ga", 0.0, 0.8333, 0.1666], ["Ga", 1.0, 0.3333, 0.1666], ["N", 0.0, 0.5, 0.1803], ["N", 0.1667, 0.8333, 0.1803], ["N", 0.0, 0.0, 0.1803], ["N", 0.1667, 0.3333, 0.1803], ["N", 0.3333, 0.6667, 0.1803], ["N", 0.3333, 0.1667, 0.1803], ["N", 0.5, 0.5, 0.1803], ["N", 0.6667, 0.8333, 0.1803], ["N", 0.5, 0.0, 0.1803], ["N", 0.6667, 0.3333, 0.1803], ["N", 0.8333, 0.6667, 0.1803], ["N", 0.8333, 0.1667, 0.1803], ["Ga", 0.0, 0.5, 0.2221], ["Ga", 0.1667, 0.8333, 0.2221], ["Ga", 0.0, 0.0, 0.2221], ["Ga", 0.1667, 0.3333, 0.2221], ["Ga", 0.3333, 0.6667, 0.2221], ["Ga", 0.3333, 0.1667, 0.2221], ["Ga", 0.5, 0.5, 0.2221], ["Ga", 0.6667, 0.8333, 0.2221], ["Ga", 0.5, 0.0, 0.2221], ["Ga", 0.6667, 0.3333, 0.2221], ["Ga", 0.8333, 0.6667, 0.2221], ["Ga", 0.8333, 0.1667, 0.2221], ["N", 0.1667, 0.6667, 0.2358], ["N", 0.3333, 1.0, 0.2358], ["N", 0.1667, 0.1667, 0.2358], ["N", 0.3333, 0.5, 0.2358], ["N", 0.5, 0.8333, 0.2358], ["N", 0.5, 0.3333, 0.2358], ["N", 0.6667, 0.6667, 0.2358], ["N", 0.8333, 1.0, 0.2358], ["N", 0.6667, 0.1667, 0.2358], ["N", 0.8333, 0.5, 0.2358], ["N", 0.0, 0.8333, 0.2358], ["N", 1.0, 0.3333, 0.2358], ["H", 0.3333, 1.0, 0.2576], ["H", 0.1667, 0.1667, 0.2576], ["H", 0.3333, 0.5, 0.2576], ["H", 0.5, 0.8333, 0.2576], ["H", 0.6667, 0.6667, 0.2576], ["H", 0.6667, 0.1667, 0.2576], ["H", 0.8333, 0.5, 0.2576], ["H", 0.0, 0.8333, 0.2576], ["H", 1.0, 0.3333, 0.2576], ["O", 0.5641, 0.6908, 0.8576], ["O", 0.9866, 0.481, 0.6392], ["O", 0.7383, 0.6422, 0.8954], ["O", 0.7596, 0.9575, 0.8513], ["O", 0.1884, 0.0344, 0.6861], ["In", 0.7373, 0.5606, 0.7676], ["O", 0.3194, 0.7275, 0.8655], ["O", 0.1387, 0.0154, 0.9092], ["O", 0.645, 0.6714, 0.7846], ["Ti", 0.267, 0.0266, 0.8837], ["Ti", 0.8095, 0.3079, 0.9454], ["In", 0.4584, 0.8019, 0.7192], ["O", 0.9522, 0.4544, 0.738], ["O", 0.6723, 0.1842, 0.8518], ["In", 0.6833, 0.2284, 0.7264], ["O", 0.1841, 0.2744, 0.9119], ["Ti", 0.4885, 0.9784, 0.7806], ["In", 0.6626, 0.9995, 0.6561], ["In", 0.0346, 0.921, 0.7628], ["O", 0.317, 0.1852, 0.6373], ["O", 0.5457, 0.2858, 0.9115], ["Ti", 0.295, 0.7488, 0.9302], ["O", 0.7538, 0.8801, 0.9074], ["O", 0.907, 0.8977, 0.7982], ["O", 0.2614, 0.6536, 0.7379], ["O", 0.4789, 0.6507, 0.6945], ["O", 0.8415, 0.8657, 0.6869], ["In", 0.5696, 0.4454, 0.8832], ["O", 0.5077, 0.165, 0.795], ["Ti", 0.0069, 0.3428, 0.7224], ["O", 0.8985, 0.8038, 0.8529], ["O", 0.1778, 0.8973, 0.7361], ["O", 0.503, 0.0168, 0.6378], ["O", 0.9353, 0.7037, 0.756], ["O", 0.0878, 0.1627, 0.8515], ["In", 0.4875, 0.1855, 0.6532], ["O", 0.0126, 0.6737, 0.6885], ["Ti", 0.4178, 0.6561, 0.8828], ["O", 0.3987, 0.4207, 0.7792], ["O", 0.2777, 0.4702, 0.8642], ["Ti", 0.328, 0.022, 0.7168], ["O", 0.6627, 0.964, 0.6988], ["In", 0.6647, 0.971, 0.9336], ["O", 0.6677, 0.5197, 0.6906], ["Ti", 0.9781, 0.3312, 0.6607], ["In", 0.3234, 0.471, 0.9394], ["In", 0.4867, 0.5629, 0.8155], ["O", 0.4696, 0.8031, 0.9133], ["O", 0.3396, 0.8705, 0.6944], ["O", 0.1058, 0.689, 0.9089], ["O", 0.777, 0.4933, 0.8058], ["O", 0.8314, 0.672, 0.6418], ["Ti", 0.6702, 0.0325, 0.8329], ["O", 0.8825, 0.958, 0.7422], ["O", 0.5161, 0.4197, 0.8392], ["O", 0.3138, 0.3222, 0.6854], ["Ti", 0.1623, 0.1333, 0.9394], ["Ti", 0.8509, 0.0165, 0.7083], ["O", 0.1991, 0.9351, 0.851], ["O", 0.5464, 0.8585, 0.7605], ["O", 0.0217, 0.0187, 0.9613], ["O", 0.7165, 0.0612, 0.7956], ["In", 0.8202, 0.4977, 0.6675], ["O", 0.8506, 0.661, 0.9577], ["O", 0.1515, 0.7659, 0.959], ["O", 0.3749, 0.9929, 0.911], ["In", 0.6795, 0.678, 0.9353], ["Ti", 0.168, 0.1658, 0.6664], ["In", 0.888, 0.6228, 0.8395], ["In", 0.366, 0.2205, 0.7771], ["O", 0.511, 0.0011, 0.9586], ["O", 0.8379, 0.1714, 0.6382], ["O", 0.195, 0.3042, 0.9644], ["O", 0.3087, 0.8652, 0.785], ["O", 0.1448, 0.3235, 0.6405], ["O", 0.3353, 0.1821, 0.7338], ["Ti", 0.484, 0.1432, 0.935], ["In", 0.1183, 0.5453, 0.8748], ["O", 0.0316, 0.0237, 0.6398], ["O", 0.6765, 0.8299, 0.9619], ["O", 0.6704, 0.3484, 0.6379], ["O", 0.6576, 0.2935, 0.963], ["O", 0.1302, 0.3399, 0.7457], ["O", 0.3351, 0.1485, 0.9573], ["In", 0.0586, 0.9903, 0.8294], ["O", 0.3116, 0.6547, 0.6407], ["O", 0.5145, 0.5188, 0.961], ["O", 0.6281, 0.3745, 0.7445], ["O", 0.3442, 0.2141, 0.874], ["In", 0.3239, 0.5003, 0.6661], ["O", 0.8414, 0.3252, 0.6855], ["Ti", 0.783, 0.3075, 0.8833], ["O", 0.836, 0.1733, 0.7307], ["In", 0.0031, 0.8483, 0.6656], ["O", 0.492, 0.9185, 0.8236], ["O", 0.3264, 0.6061, 0.8059], ["O", 0.8578, 0.4466, 0.9167], ["In", 0.1963, 0.7094, 0.6664], ["O", 0.9734, 0.4753, 0.9627], ["O", 0.1216, 0.4581, 0.6868], ["In", 0.0787, 0.6705, 0.7333], ["Ti", 0.7517, 0.8085, 0.8723], ["O", 0.1494, 0.8274, 0.639], ["O", 0.9996, 0.1713, 0.6882], ["O", 0.4716, 0.5411, 0.9065], ["In", 0.2772, 0.5143, 0.7661], ["O", 0.4844, 0.0452, 0.7416], ["O", 0.0701, 0.6194, 0.8377], ["O", 0.832, 0.1655, 0.9615], ["O", 0.4954, 0.5252, 0.6404], ["In", 0.7371, 0.8909, 0.7779], ["In", 0.6549, 0.6815, 0.6683], ["In", 0.6222, 0.314, 0.8253], ["O", 0.3258, 0.6589, 0.9613], ["In", 0.4886, 0.3636, 0.7111], ["O", 0.2446, 0.5734, 0.9125], ["In", 0.2764, 0.7573, 0.8232], ["Ti", 0.2212, 0.2848, 0.8732], ["O", 0.7514, 0.4396, 0.8637], ["Ti", 0.9823, 0.6227, 0.9389], ["O", 0.1802, 0.0644, 0.7915], ["O", 0.5177, 0.1917, 0.6956], ["O", 0.6627, 0.8326, 0.6382], ["O", 0.71, 0.1719, 0.9151], ["O", 0.95, 0.3442, 0.8749]]}, "structure_after_r2scan": {"lattice_angstrom": [[9.567, 5.524, 0.0], [-9.567, 5.524, 0.0], [0.0, 0.0, 46.773]], "sites_fractional": [["Ga", 0.9994, 0.5021, 0.5987], ["Ga", 0.1643, 0.8374, 0.5994], ["Ga", 0.0008, 0.0053, 0.6012], ["Ga", 0.1634, 0.3339, 0.6005], ["Ga", 0.3304, 0.667, 0.6011], ["Ga", 0.3269, 0.1707, 0.5983], ["Ga", 0.4986, 0.5032, 0.6021], ["Ga", 0.6653, 0.8319, 0.5997], ["Ga", 0.4987, 0.0024, 0.5983], ["Ga", 0.6692, 0.3398, 0.5985], ["Ga", 0.8332, 0.6707, 0.6011], ["Ga", 0.8337, 0.1688, 0.5985], ["N", 0.1662, 0.67, 0.5864], ["N", 0.3322, 0.0041, 0.586], ["N", 0.1622, 0.1699, 0.5853], ["N", 0.3306, 0.5009, 0.5871], ["N", 0.4974, 0.8334, 0.5866], ["N", 0.4988, 0.3371, 0.5863], ["N", 0.6661, 0.6666, 0.5865], ["N", 0.8327, 0.0006, 0.5864], ["N", 0.6671, 0.17, 0.5856], ["N", 0.8354, 0.5065, 0.586], ["N", 0.9975, 0.8373, 0.5865], ["N", 0.9995, 0.3358, 0.5856], ["Ga", 0.1671, 0.6672, 0.5446], ["Ga", 0.3331, 0.0005, 0.5442], ["Ga", 0.1655, 0.1671, 0.5441], ["Ga", 0.3331, 0.4999, 0.5452], ["Ga", 0.4994, 0.8327, 0.5446], ["Ga", 0.4998, 0.3346, 0.5447], ["Ga", 0.6666, 0.6661, 0.5449], ["Ga", 0.8337, 0.9998, 0.5446], ["Ga", 0.667, 0.1673, 0.544], ["Ga", 0.8339, 0.5016, 0.5443], ["Ga", 0.9991, 0.8338, 0.5448], ["Ga", 0.0006, 0.3337, 0.5442], ["N", 0.0, 0.5, 0.5307], ["N", 0.1667, 0.8333, 0.5307], ["N", 0.0, 0.0, 0.5307], ["N", 0.1667, 0.3333, 0.5307], ["N", 0.3333, 0.6667, 0.5307], ["N", 0.3333, 0.1667, 0.5307], ["N", 0.5, 0.5, 0.5307], ["N", 0.6667, 0.8333, 0.5307], ["N", 0.5, 0.0, 0.5307], ["N", 0.6667, 0.3333, 0.5307], ["N", 0.8333, 0.6667, 0.5307], ["N", 0.8333, 0.1667, 0.5307], ["Ga", 0.0, 0.5, 0.4888], ["Ga", 0.1667, 0.8333, 0.4888], ["Ga", 0.0, 0.0, 0.4888], ["Ga", 0.1667, 0.3333, 0.4888], ["Ga", 0.3333, 0.6667, 0.4888], ["Ga", 0.3333, 0.1667, 0.4888], ["Ga", 0.5, 0.5, 0.4888], ["Ga", 0.6667, 0.8333, 0.4888], ["Ga", 0.5, 0.0, 0.4888], ["Ga", 0.6667, 0.3333, 0.4888], ["Ga", 0.8333, 0.6667, 0.4888], ["Ga", 0.8333, 0.1667, 0.4888], ["N", 0.1667, 0.6667, 0.4751], ["N", 0.3333, 1.0, 0.4751], ["N", 0.1667, 0.1667, 0.4751], ["N", 0.3333, 0.5, 0.4751], ["N", 0.5, 0.8333, 0.4751], ["N", 0.5, 0.3333, 0.4751], ["N", 0.6667, 0.6667, 0.4751], ["N", 0.8333, 1.0, 0.4751], ["N", 0.6667, 0.1667, 0.4751], ["N", 0.8333, 0.5, 0.4751], ["N", 0.0, 0.8333, 0.4751], ["N", 1.0, 0.3333, 0.4751], ["Ga", 0.1667, 0.6667, 0.4333], ["Ga", 0.3333, 1.0, 0.4333], ["Ga", 0.1667, 0.1667, 0.4333], ["Ga", 0.3333, 0.5, 0.4333], ["Ga", 0.5, 0.8333, 0.4333], ["Ga", 0.5, 0.3333, 0.4333], ["Ga", 0.6667, 0.6667, 0.4333], ["Ga", 0.8333, 1.0, 0.4333], ["Ga", 0.6667, 0.1667, 0.4333], ["Ga", 0.8333, 0.5, 0.4333], ["Ga", 0.0, 0.8333, 0.4333], ["Ga", 1.0, 0.3333, 0.4333], ["N", 0.0, 0.5, 0.4196], ["N", 0.1667, 0.8333, 0.4196], ["N", 0.0, 0.0, 0.4196], ["N", 0.1667, 0.3333, 0.4196], ["N", 0.3333, 0.6667, 0.4196], ["N", 0.3333, 0.1667, 0.4196], ["N", 0.5, 0.5, 0.4196], ["N", 0.6667, 0.8333, 0.4196], ["N", 0.5, 0.0, 0.4196], ["N", 0.6667, 0.3333, 0.4196], ["N", 0.8333, 0.6667, 0.4196], ["N", 0.8333, 0.1667, 0.4196], ["Ga", 0.0, 0.5, 0.3778], ["Ga", 0.1667, 0.8333, 0.3778], ["Ga", 0.0, 0.0, 0.3778], ["Ga", 0.1667, 0.3333, 0.3778], ["Ga", 0.3333, 0.6667, 0.3778], ["Ga", 0.3333, 0.1667, 0.3778], ["Ga", 0.5, 0.5, 0.3778], ["Ga", 0.6667, 0.8333, 0.3778], ["Ga", 0.5, 0.0, 0.3778], ["Ga", 0.6667, 0.3333, 0.3778], ["Ga", 0.8333, 0.6667, 0.3778], ["Ga", 0.8333, 0.1667, 0.3778], ["N", 0.1667, 0.6667, 0.3641], ["N", 0.3333, 1.0, 0.3641], ["N", 0.1667, 0.1667, 0.3641], ["N", 0.3333, 0.5, 0.3641], ["N", 0.5, 0.8333, 0.3641], ["N", 0.5, 0.3333, 0.3641], ["N", 0.6667, 0.6667, 0.3641], ["N", 0.8333, 1.0, 0.3641], ["N", 0.6667, 0.1667, 0.3641], ["N", 0.8333, 0.5, 0.3641], ["N", 0.0, 0.8333, 0.3641], ["N", 1.0, 0.3333, 0.3641], ["H", 0.3333, 1.0, 0.3423], ["H", 0.1667, 0.1667, 0.3423], ["H", 0.3333, 0.5, 0.3423], ["H", 0.5, 0.8333, 0.3423], ["H", 0.6667, 0.6667, 0.3423], ["H", 0.6667, 0.1667, 0.3423], ["H", 0.8333, 0.5, 0.3423], ["H", 0.0, 0.8333, 0.3423], ["H", 1.0, 0.3333, 0.3423], ["Ga", 0.002, 0.4976, 0.0024], ["Ga", 0.167, 0.8256, 0.9984], ["Ga", 0.0026, 0.9988, 0.9997], ["Ga", 0.1691, 0.3273, 0.0019], ["Ga", 0.3334, 0.6636, 0.001], ["Ga", 0.3334, 0.1636, 0.9984], ["Ga", 0.5012, 0.4996, 0.0005], ["Ga", 0.6679, 0.8326, 0.999], ["Ga", 0.5034, 0.0008, 0.9976], ["Ga", 0.666, 0.3297, 0.0025], ["Ga", 0.8357, 0.6652, 0.9995], ["Ga", 0.8351, 0.1643, 0.0002], ["N", 0.1676, 0.6634, 0.0148], ["N", 0.3335, 0.996, 0.0116], ["N", 0.1697, 0.1608, 0.0147], ["N", 0.3344, 0.4982, 0.0145], ["N", 0.5013, 0.8335, 0.0127], ["N", 0.4983, 0.3298, 0.0134], ["N", 0.6708, 0.6673, 0.0133], ["N", 0.8355, 0.9984, 0.0132], ["N", 0.6677, 0.1631, 0.0144], ["N", 0.8332, 0.4988, 0.0142], ["N", 0.0027, 0.8308, 0.0127], ["N", 0.002, 0.3302, 0.014], ["Ga", 0.1672, 0.6669, 0.0559], ["Ga", 0.3334, 0.9994, 0.0543], ["Ga", 0.1674, 0.1655, 0.0558], ["Ga", 0.3335, 0.5001, 0.0558], ["Ga", 0.5005, 0.8342, 0.0548], ["Ga", 0.4988, 0.3325, 0.0554], ["Ga", 0.6676, 0.6673, 0.0551], ["Ga", 0.8337, 0.9998, 0.0551], ["Ga", 0.6664, 0.1652, 0.0556], ["Ga", 0.8332, 0.5005, 0.0559], ["Ga", 0.0007, 0.8332, 0.0548], ["Ga", 0.0001, 0.3326, 0.0557], ["N", 0.0, 0.5, 0.0692], ["N", 0.1667, 0.8333, 0.0692], ["N", 0.0, 0.0, 0.0692], ["N", 0.1667, 0.3333, 0.0692], ["N", 0.3333, 0.6667, 0.0692], ["N", 0.3333, 0.1667, 0.0692], ["N", 0.5, 0.5, 0.0692], ["N", 0.6667, 0.8333, 0.0692], ["N", 0.5, 0.0, 0.0692], ["N", 0.6667, 0.3333, 0.0692], ["N", 0.8333, 0.6667, 0.0692], ["N", 0.8333, 0.1667, 0.0692], ["Ga", 0.0, 0.5, 0.1111], ["Ga", 0.1667, 0.8333, 0.1111], ["Ga", 0.0, 0.0, 0.1111], ["Ga", 0.1667, 0.3333, 0.1111], ["Ga", 0.3333, 0.6667, 0.1111], ["Ga", 0.3333, 0.1667, 0.1111], ["Ga", 0.5, 0.5, 0.1111], ["Ga", 0.6667, 0.8333, 0.1111], ["Ga", 0.5, 0.0, 0.1111], ["Ga", 0.6667, 0.3333, 0.1111], ["Ga", 0.8333, 0.6667, 0.1111], ["Ga", 0.8333, 0.1667, 0.1111], ["N", 0.1667, 0.6667, 0.1247], ["N", 0.3333, 1.0, 0.1247], ["N", 0.1667, 0.1667, 0.1247], ["N", 0.3333, 0.5, 0.1247], ["N", 0.5, 0.8333, 0.1247], ["N", 0.5, 0.3333, 0.1247], ["N", 0.6667, 0.6667, 0.1247], ["N", 0.8333, 1.0, 0.1247], ["N", 0.6667, 0.1667, 0.1247], ["N", 0.8333, 0.5, 0.1247], ["N", 0.0, 0.8333, 0.1247], ["N", 1.0, 0.3333, 0.1247], ["Ga", 0.1667, 0.6667, 0.1666], ["Ga", 0.3333, 1.0, 0.1666], ["Ga", 0.1667, 0.1667, 0.1666], ["Ga", 0.3333, 0.5, 0.1666], ["Ga", 0.5, 0.8333, 0.1666], ["Ga", 0.5, 0.3333, 0.1666], ["Ga", 0.6667, 0.6667, 0.1666], ["Ga", 0.8333, 1.0, 0.1666], ["Ga", 0.6667, 0.1667, 0.1666], ["Ga", 0.8333, 0.5, 0.1666], ["Ga", 0.0, 0.8333, 0.1666], ["Ga", 1.0, 0.3333, 0.1666], ["N", 0.0, 0.5, 0.1803], ["N", 0.1667, 0.8333, 0.1803], ["N", 0.0, 0.0, 0.1803], ["N", 0.1667, 0.3333, 0.1803], ["N", 0.3333, 0.6667, 0.1803], ["N", 0.3333, 0.1667, 0.1803], ["N", 0.5, 0.5, 0.1803], ["N", 0.6667, 0.8333, 0.1803], ["N", 0.5, 0.0, 0.1803], ["N", 0.6667, 0.3333, 0.1803], ["N", 0.8333, 0.6667, 0.1803], ["N", 0.8333, 0.1667, 0.1803], ["Ga", 0.0, 0.5, 0.2221], ["Ga", 0.1667, 0.8333, 0.2221], ["Ga", 0.0, 0.0, 0.2221], ["Ga", 0.1667, 0.3333, 0.2221], ["Ga", 0.3333, 0.6667, 0.2221], ["Ga", 0.3333, 0.1667, 0.2221], ["Ga", 0.5, 0.5, 0.2221], ["Ga", 0.6667, 0.8333, 0.2221], ["Ga", 0.5, 0.0, 0.2221], ["Ga", 0.6667, 0.3333, 0.2221], ["Ga", 0.8333, 0.6667, 0.2221], ["Ga", 0.8333, 0.1667, 0.2221], ["N", 0.1667, 0.6667, 0.2358], ["N", 0.3333, 1.0, 0.2358], ["N", 0.1667, 0.1667, 0.2358], ["N", 0.3333, 0.5, 0.2358], ["N", 0.5, 0.8333, 0.2358], ["N", 0.5, 0.3333, 0.2358], ["N", 0.6667, 0.6667, 0.2358], ["N", 0.8333, 1.0, 0.2358], ["N", 0.6667, 0.1667, 0.2358], ["N", 0.8333, 0.5, 0.2358], ["N", 0.0, 0.8333, 0.2358], ["N", 1.0, 0.3333, 0.2358], ["H", 0.3333, 1.0, 0.2576], ["H", 0.1667, 0.1667, 0.2576], ["H", 0.3333, 0.5, 0.2576], ["H", 0.5, 0.8333, 0.2576], ["H", 0.6667, 0.6667, 0.2576], ["H", 0.6667, 0.1667, 0.2576], ["H", 0.8333, 0.5, 0.2576], ["H", 0.0, 0.8333, 0.2576], ["H", 1.0, 0.3333, 0.2576], ["O", 0.5674, 0.7087, 0.8589], ["O", 0.9852, 0.4802, 0.6385], ["O", 0.7396, 0.6761, 0.8973], ["O", 0.7681, 0.9498, 0.8398], ["O", 0.1939, 0.0348, 0.6863], ["In", 0.7347, 0.57, 0.7658], ["O", 0.311, 0.7293, 0.8638], ["O", 0.1531, 0.0332, 0.9075], ["O", 0.6402, 0.6737, 0.7856], ["Ti", 0.2842, 0.0553, 0.8815], ["Ti", 0.8145, 0.3218, 0.9446], ["In", 0.4649, 0.8023, 0.7204], ["O", 0.9438, 0.4447, 0.7359], ["O", 0.6986, 0.2074, 0.85], ["In", 0.7009, 0.2497, 0.7256], ["O", 0.1865, 0.2843, 0.9115], ["Ti", 0.5028, 0.9937, 0.7796], ["In", 0.6684, 0.0043, 0.6577], ["In", 0.0412, 0.9138, 0.7627], ["O", 0.3188, 0.1857, 0.6375], ["O", 0.5476, 0.3315, 0.9141], ["Ti", 0.286, 0.7375, 0.931], ["O", 0.7586, 0.9404, 0.9006], ["O", 0.916, 0.847, 0.8008], ["O", 0.2603, 0.6531, 0.737], ["O", 0.479, 0.6485, 0.6951], ["O", 0.8447, 0.8605, 0.6891], ["In", 0.5809, 0.4763, 0.8817], ["O", 0.5146, 0.181, 0.7954], ["Ti", 0.0105, 0.335, 0.7221], ["O", 0.9143, 0.8285, 0.8577], ["O", 0.1872, 0.8956, 0.736], ["O", 0.5062, 0.0168, 0.6383], ["O", 0.9292, 0.7026, 0.7503], ["O", 0.0869, 0.1722, 0.8503], ["In", 0.4897, 0.1859, 0.6536], ["O", 0.0248, 0.677, 0.6865], ["Ti", 0.4079, 0.6537, 0.8808], ["O", 0.3904, 0.4231, 0.7813], ["O", 0.3081, 0.4801, 0.8603], ["Ti", 0.3396, 0.0308, 0.7184], ["O", 0.6673, 0.9562, 0.6996], ["In", 0.6529, 0.9826, 0.9322], ["O", 0.671, 0.5216, 0.6899], ["Ti", 0.9797, 0.3361, 0.6596], ["In", 0.3157, 0.4702, 0.9385], ["In", 0.4747, 0.568, 0.817], ["O", 0.4552, 0.8122, 0.9137], ["O", 0.3609, 0.8853, 0.695], ["O", 0.1101, 0.7131, 0.9099], ["O", 0.7901, 0.5045, 0.8024], ["O", 0.8352, 0.6753, 0.6414], ["Ti", 0.6854, 0.0487, 0.8305], ["O", 0.8851, 0.9578, 0.7466], ["O", 0.5468, 0.4515, 0.8378], ["O", 0.3135, 0.323, 0.6856], ["Ti", 0.1656, 0.1393, 0.9392], ["Ti", 0.8541, 0.0125, 0.711], ["O", 0.2226, 0.9592, 0.8487], ["O", 0.5534, 0.8654, 0.7613], ["O", 0.0274, 0.0166, 0.9608], ["O", 0.7249, 0.0762, 0.7928], ["In", 0.8236, 0.5006, 0.6667], ["O", 0.8452, 0.665, 0.9586], ["O", 0.1512, 0.7704, 0.96], ["O", 0.4135, 0.0498, 0.9055], ["In", 0.6652, 0.6702, 0.9376], ["Ti", 0.1692, 0.1632, 0.6673], ["In", 0.8873, 0.6669, 0.8308], ["In", 0.3647, 0.2252, 0.7783], ["O", 0.5118, 0.018, 0.9579], ["O", 0.8419, 0.1706, 0.6383], ["O", 0.1871, 0.3039, 0.9639], ["O", 0.3212, 0.8875, 0.7841], ["O", 0.1439, 0.3253, 0.6406], ["O", 0.3382, 0.1851, 0.7347], ["Ti", 0.4999, 0.1796, 0.9335], ["In", 0.0999, 0.5914, 0.8743], ["O", 0.0321, 0.0252, 0.6402], ["O", 0.6736, 0.8384, 0.9596], ["O", 0.6707, 0.3498, 0.6376], ["O", 0.6658, 0.312, 0.9627], ["O", 0.1311, 0.3399, 0.7469], ["O", 0.3378, 0.1596, 0.9571], ["In", 0.064, 0.9975, 0.8301], ["O", 0.3093, 0.655, 0.6408], ["O", 0.5037, 0.5148, 0.9619], ["O", 0.6293, 0.3828, 0.7437], ["O", 0.3521, 0.2406, 0.8712], ["In", 0.3232, 0.5011, 0.6664], ["O", 0.8368, 0.3222, 0.6843], ["Ti", 0.7985, 0.3357, 0.8814], ["O", 0.8374, 0.1695, 0.73], ["In", 0.0041, 0.8498, 0.6658], ["O", 0.5046, 0.9374, 0.8232], ["O", 0.3263, 0.6239, 0.8051], ["O", 0.8673, 0.4691, 0.9165], ["In", 0.2214, 0.7419, 0.6658], ["O", 0.9745, 0.4866, 0.9628], ["O", 0.1171, 0.4436, 0.6875], ["In", 0.0749, 0.6631, 0.7311], ["Ti", 0.7578, 0.8325, 0.8727], ["O", 0.1569, 0.8416, 0.6383], ["O", 0.0031, 0.1597, 0.6907], ["O", 0.4727, 0.5599, 0.9076], ["In", 0.2725, 0.5178, 0.767], ["O", 0.4997, 0.0609, 0.7417], ["O", 0.0691, 0.6585, 0.8347], ["O", 0.8301, 0.176, 0.9606], ["O", 0.4959, 0.5291, 0.6406], ["In", 0.7421, 0.8906, 0.7821], ["In", 0.6571, 0.6843, 0.6687], ["In", 0.6398, 0.3336, 0.8244], ["O", 0.3171, 0.6473, 0.9617], ["In", 0.4899, 0.3674, 0.7106], ["O", 0.2344, 0.5736, 0.9103], ["In", 0.2824, 0.7832, 0.8226], ["Ti", 0.2187, 0.2957, 0.8725], ["O", 0.7676, 0.4673, 0.8634], ["Ti", 0.9804, 0.6348, 0.9399], ["O", 0.1689, 0.0749, 0.7905], ["O", 0.521, 0.1973, 0.6959], ["O", 0.6668, 0.8369, 0.6389], ["O", 0.7075, 0.1997, 0.914], ["O", 0.9695, 0.3776, 0.8742]]}, "definitions": "The barrier for holes is the channel's valence edge less the insulator's, and that for electrons is the insulator's conduction edge less the channel's. By our own rule, the glass's valence edge passes over one filled level for every 20 anions, which in oxides usually puts it 0.2 to 0.7 eV under the highest, and with nitrogen can put it further. Its conduction edge passes over up to as many empty levels that are spread over fewer than ten atoms.", "run_times": ["r²SCAN and HSE06 on the channel's crystal (4 atoms): 11 s on 16 vCPUs (Intel Xeon).", "melt, quench and vibrations of the glass with PET-MAD, 6 runs (108 atoms): 738 to 2,748 s each on 4 vCPUs (AMD EPYC, Intel Xeon).", "r²SCAN relaxation of the glass in the DFT code, 6 runs (108 atoms): 266 to 1,177 s each on 16 vCPUs (Intel Xeon).", "levels of the glass in the DFT code, once with HSE06 and twice with dielectric-dependent PBE0, 6 runs (108 atoms): 435 to 688 s each on 16 vCPUs (Intel Xeon).", "melt and quench of the insulator on the channel with PET-MAD, 10 runs (293 atoms): 1,231 to 5,311 s each on 16 vCPUs (AMD EPYC).", "r²SCAN relaxation of the stack in the DFT code, 10 runs (383 atoms): 418 to 805 s each on 16 vCPUs (Intel Xeon)."]}